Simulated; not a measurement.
{"series": "Polycrystalline lines with a 1 nm liner, in a trench 10 nm wide", "what_changes": "the conductor", "about": "These values are gathered from the members' own records, and the series may have further members that aren't given here. A pair of members is compared in the methods that have both. The methods disagree on it if two put it in opposite orders, each by more than any stated margin, and it's otherwise too close to tell if one is within that margin. Signs are counted likewise. A percentage is null where the mean size is within the margin. Agreement between methods doesn't show that they're right.", "quantities": [{"quantity": "the resistance at 295 K, in Ω/µm", "methods_and_checks": ["The line is assumed, and isn't taken from a real process. It fills a rectangular trench twice as deep as it's wide, at 295 K. Any liner covers both sides and the floor, and carries no current. The conductor is pure and fully ordered. Its grains are randomly oriented, each fills the whole section, and they meet on flat boundaries at right angles to the line. Unless stated, a grain is as long as the conductor is wide, and all four walls scatter every electron diffusely. What liner a conductor really needs isn't calculated. Plane-wave PAW DFT, in the named functionals, of which only one marked SOC has spin–orbit coupling. Each functional that has a value relaxed the perfect crystal at 0 K, without spin–orbit coupling, and the linearised Boltzmann equation was solved with its harmonic phonons and their couplings. That leaves out thermal expansion, anharmonicity, point defects, and scattering by other electrons or by spins. The main method is r²SCAN. The program warns that its PAW datasets aren't fitted to LAK, but in five crystals ones made in the run, with relaxed cores, changed that bulk resistivity by under 0.3%. The section was then solved on the bulk's Fermi surface in the relaxation-time approximation, with each state's transport time from the nearest patch of that solution. Resistivities are averaged over 192 orientations, as for long grains in series. Surface states, confinement and changes of width along the line are left out, so a conductor under 5 nm wide gets no value. A boundary's specific resistance is from its Landauer transmission at 300 K in the same functional, less the perfect crystals' ballistic resistance, on a structure that the main method relaxed at its own lattice from learned potentials' proposals. The mean is over clean, asymmetric, high-angle boundaries, drawn at random from those that fit a small cell. So it has no twin, low-angle boundary or impurity, unlike a real line's. The search may have missed a boundary's lowest form. All methods share a conductor's boundaries, so their agreement leaves out that sample's error. That mean, divided by the grains' length, is added to the single crystals' resistivity, by Matthiessen's rule. The resistance is that sum divided by the conductor's area inside any liner. Nothing is fitted to a measurement. In a test of that rule, free electrons with four metals' paths were traced through planes of the same transmission in a 12 nm trench. The lines came out about 3 to 13% over the sum if the planes passed all angles alike, most of all copper's, and 8 to 13% under it if they were smooth thin barriers, which reflect more at grazing angles. No whole line was compared with a measurement. Its parts' methods were, on some conductors, and their errors carry over, not necessarily alike in each conductor. On the bulk: This method passed its lab check on elemental metals. At room temperature the main method differed from the measured phonon-limited resistivities of 7 nonmagnetic cubic metals by 8% on average (6 too low), and gave no value for one hexagonal one. In the one magnet, whose scattering by spins it leaves out, it was 55% too low. It differed from less certain values for Ru by 13% on average (all too low). On the diffuse walls: This model passed its lab check on elemental metals' films. With diffuse faces the main method differed from 16 measured rises in resistivity of thin single-crystal films, of 6 elemental metals and nearly all from one laboratory, by 39% on average (12 too low), where our limit for passing is 50%, and gave about half of the one magnet's. It differed from 12 less certain values by a factor of 1.5 on average. An earlier study of this model missed a stricter limit on more films. Lines are unchecked. No compound has a firm check. On the elements' general boundaries: This method missed its lab check. As a share of what measured polycrystals show for each boundary crossed, which is itself uncertain by up to twofold, the median resistance of three to five clean general boundaries was about 110% in Al, 30% in Cu and 30% in Ni. Against less certain measurements it was about 110% in Ag, 50% in Au and 90% in Mo. In Zn the search gave too few boundaries to compare. Earlier studies by this method missed too, as real boundaries in bulk metals resisted more than the calculated ones. On the elements' coincidence boundaries: This method missed its lab check. As a share of what measured polycrystals show for each boundary crossed, which is itself uncertain by up to twofold, the median resistance of clean coincidence boundaries was about 90% in Al, 20% in Cu and 20% in Ni. Against less certain measurements it was about 50% in Au and 80% in Mo. Aluminium's coherent twin resisted 9 times as much as in its one measurement, in each of two programs. Earlier studies by this method missed too, as real boundaries in bulk metals resisted more than the calculated ones. On the compounds' bulk: This method missed its lab check. At room temperature the main method differed from the measured phonon-limited resistivities of 10 compounds by a factor of 1.6 on average (7 too low). Studies of one compound can differ by 70%. It differed from 16 less certain values, most of which include defects' resistance, by a factor of 1.9 on average (15 too low). On the compounds' boundaries: We found no usable measurement of the resistance of a boundary or fault in such a compound. On elemental metals' clean boundaries this method missed its lab check, as in earlier studies, since real polycrystals resisted up to several times as much. Copper's calculated boundaries resist several times less than measured polycrystals imply, and some other metals' came nearer, so a comparison may well favour copper. An equal error in two conductors wouldn't cancel. The most resistive members weigh most in the mean differences between methods."], "members": [{"member": "Cu (fcc)", "note": "Its 24 boundaries' mean has a standard error of 2.8%, which all methods share. If its boundaries resisted three times as much, r²SCAN would give 943. At 3 of its 24 boundaries, in one method or more, a crystal's potential in the slab strays from its bulk's by over 0.15 eV somewhere, so the slab may be too short. At 2 of its 24 boundaries the cell's grains are distorted to their middles, so a longer cell may give another value.", "r²SCAN": 632.0, "PBEsol": 626.0, "LAK": 664.0}, {"member": "Cu (fcc), with a 2 nm liner instead", "note": "Its 24 boundaries' mean has a standard error of 2.8%, which all methods share. If its boundaries resisted three times as much, r²SCAN would give 1660. At 3 of its 24 boundaries, in one method or more, a crystal's potential in the slab strays from its bulk's by over 0.15 eV somewhere, so the slab may be too short. At 2 of its 24 boundaries the cell's grains are distorted to their middles, so a longer cell may give another value.", "r²SCAN": 1080.0, "PBEsol": 1070.0, "LAK": 1130.0}, {"member": "Ag (fcc)", "note": "Its 5 boundaries' mean has a standard error of 5.1%, which all methods share. If its boundaries resisted three times as much, r²SCAN would give 1020. At 1 of its 5 boundaries, in one method or more, a crystal's potential in the slab strays from its bulk's by over 0.15 eV somewhere, so the slab may be too short. At 1 of its 5 boundaries the cell's grains are distorted to their middles, so a longer cell may give another value.", "r²SCAN": 734.0, "PBEsol": 729.0, "LAK": 776.0}, {"member": "Al (fcc)", "note": "Its 14 boundaries' mean has a standard error of 2.6%, which all methods share. If its boundaries resisted three times as much, r²SCAN would give 1360.", "r²SCAN": 748.0, "PBEsol": 706.0, "LAK": 766.0}, {"member": "Al3Sc (L12)", "note": "Its 24 boundaries' mean has a standard error of 1.5%, which all methods share. If its boundaries resisted three times as much, r²SCAN would give 5730. At 2 of its 24 boundaries the cell's grains are distorted to their middles, so a longer cell may give another value.", "r²SCAN": 2670.0, "PBEsol": 2650.0, "LAK": 2700.0}, {"member": "Au (fcc)", "note": "Its 5 boundaries' mean has a standard error of 7%, which all methods share. If its boundaries resisted three times as much, r²SCAN would give 1250. The bulk's resistivity in LAK differs from r²SCAN's by +68%, and its volume by +10.0%. At 1 of its 5 boundaries, in one method or more, a crystal's potential in the slab strays from its bulk's by over 0.15 eV somewhere, so the slab may be too short.", "r²SCAN": 858.0, "PBEsol": 833.0, "LAK": 993.0, "PBEsol+SOC": 886.0}, {"member": "Co (hcp)"}, {"member": "CoAl (CsCl type)"}, {"member": "CoSi2 (fluorite)", "note": "Its 20 boundaries' mean has a standard error of 4%, which all methods share. If its boundaries resisted three times as much, r²SCAN would give 6890. At 11 of its 20 boundaries, in one method or more, a crystal's potential in the slab strays from its bulk's by over 0.15 eV somewhere, so the slab may be too short. At 1 of its 20 boundaries one functional or more finds a lower state with magnetic moments, but the structure and the resistance have no spin. At 7 of its 20 boundaries the cell's grains are distorted to their middles, so a longer cell may give another value.", "r²SCAN": 3030.0, "PBEsol": 2930.0, "LAK": 3230.0}, {"member": "CuAl2 (θ phase)", "note": "Its 18 boundaries' mean has a standard error of 6%, which all methods share. If its boundaries resisted three times as much, r²SCAN would give 3040. At 3 of its 18 boundaries, in one method or more, a crystal's potential in the slab strays from its bulk's by over 0.15 eV somewhere, so the slab may be too short. At 1 of its 18 boundaries the cell's grains are distorted to their middles, so a longer cell may give another value.", "r²SCAN": 1550.0, "PBEsol": 1450.0, "LAK": 1610.0}, {"member": "Ir (fcc)", "note": "Its 24 boundaries' mean has a standard error of 2%, which all methods share. If its boundaries resisted three times as much, r²SCAN would give 2020. The bulk's resistivity in LAK differs from r²SCAN's by +36%, and its volume by +2.3%.", "r²SCAN": 1020.0, "PBEsol": 974.0, "LAK": 1150.0, "PBEsol+SOC": 1060.0}, {"member": "IrAl (CsCl type)", "note": "Its 13 boundaries' mean has a standard error of 3.9%, which all methods share. If its boundaries resisted three times as much, r²SCAN would give 22100. The bulk's resistivity in PBEsol+SOC differs from r²SCAN's by +42%, and its volume by -0.4%. At 13 of its 13 boundaries, in one method or more, a crystal's potential in the slab strays from its bulk's by over 0.15 eV somewhere, so the slab may be too short. At 3 of its 13 boundaries, in one method or more, the sum over k-points may be over 5% off. At 1 of its 13 boundaries the cell's grains are distorted to their middles, so a longer cell may give another value.", "r²SCAN": 8540.0, "PBEsol": 7820.0, "LAK": 10200.0, "PBEsol+SOC": 8760.0}, {"member": "Mo (bcc)", "note": "Its 24 boundaries' mean has a standard error of 1.2%, which all methods share. If its boundaries resisted three times as much, r²SCAN would give 3000. At 4 of its 24 boundaries, in one method or more, a crystal's potential in the slab strays from its bulk's by over 0.15 eV somewhere, so the slab may be too short.", "r²SCAN": 1470.0, "PBEsol": 1410.0, "LAK": 1630.0}, {"member": "MoSi2 (C11b)", "note": "Its 14 boundaries' mean has a standard error of 13%, which all methods share. If its boundaries resisted three times as much, r²SCAN would give 79700. At 5 of its 14 boundaries over a quarter of the channels find none across at the same wavevector of the cell, so boundaries with no short repeat may resist quite differently. At 14 of its 14 boundaries, in one method or more, a crystal has few channels. At 1 of its 14 boundaries, in one method or more, the sum over k-points may be over 5% off.", "r²SCAN": 29600.0, "PBEsol": 24500.0, "LAK": 37100.0}, {"member": "Ni (fcc)"}, {"member": "NiAl (CsCl type)", "note": "Its 24 boundaries' mean has a standard error of 3.2%, which all methods share. If its boundaries resisted three times as much, r²SCAN would give 2660. At 10 of its 24 boundaries, in one method or more, a crystal's potential in the slab strays from its bulk's by over 0.15 eV somewhere, so the slab may be too short. At 6 of its 24 boundaries the cell's grains are distorted to their middles, so a longer cell may give another value.", "r²SCAN": 1440.0, "PBEsol": 1410.0, "LAK": 1530.0}, {"member": "NiSi (MnP type)", "note": "Its 14 boundaries' mean has a standard error of 4.2%, which all methods share. If its boundaries resisted three times as much, r²SCAN would give 6610. At 12 of its 14 boundaries, in one method or more, a crystal's potential in the slab strays from its bulk's by over 0.15 eV somewhere, so the slab may be too short. At 3 of its 14 boundaries the cell's grains are distorted to their middles, so a longer cell may give another value.", "r²SCAN": 3090.0, "PBEsol": 2990.0, "LAK": 3220.0}, {"member": "NiSi2 (fluorite)", "note": "Its 12 boundaries' mean has a standard error of 3.9%, which all methods share. If its boundaries resisted three times as much, r²SCAN would give 10900. At 5 of its 12 boundaries, in one method or more, a crystal's potential in the slab strays from its bulk's by over 0.15 eV somewhere, so the slab may be too short.", "r²SCAN": 4680.0, "PBEsol": 4040.0, "LAK": 5210.0}, {"member": "Rh (fcc)", "note": "Its 24 boundaries' mean has a standard error of 1.9%, which all methods share. If its boundaries resisted three times as much, r²SCAN would give 1510. The bulk's resistivity in LAK differs from r²SCAN's by +31%, and its volume by +5.7%.", "r²SCAN": 819.0, "PBEsol": 799.0, "LAK": 905.0}, {"member": "RhAl (CsCl type)", "note": "Its 13 boundaries' mean has a standard error of 6.2%, which all methods share. If its boundaries resisted three times as much, r²SCAN would give 11500. At 4 of its 13 boundaries, in one method or more, a crystal's potential in the slab strays from its bulk's by over 0.15 eV somewhere, so the slab may be too short. At 1 of its 13 boundaries the cell's grains are distorted to their middles, so a longer cell may give another value.", "r²SCAN": 4730.0, "PBEsol": 4570.0, "LAK": 5070.0}, {"member": "Ru (hcp)", "note": "Its 24 boundaries' mean has a standard error of 2.5%, which all methods share. If its boundaries resisted three times as much, r²SCAN would give 2480. The bulk's resistivity in LAK differs from r²SCAN's by +28%, and its volume by +3.9%. At 2 of its 24 boundaries, in one method or more, a crystal's potential in the slab strays from its bulk's by over 0.15 eV somewhere, so the slab may be too short.", "r²SCAN": 1300.0, "PBEsol": 1270.0, "LAK": 1440.0}, {"member": "RuAl (CsCl type)", "note": "Its 23 boundaries' mean has a standard error of 2.8%, which all methods share. If its boundaries resisted three times as much, r²SCAN would give 4450. At 2 of its 23 boundaries, in one method or more, a crystal's potential in the slab strays from its bulk's by over 0.15 eV somewhere, so the slab may be too short. At 2 of its 23 boundaries one functional or more finds a lower state with magnetic moments, but the structure and the resistance have no spin. In r²SCAN, taking a boundary's second atomic form where that is within 0.05 J/m² would lower the boundaries' part by 5%.", "r²SCAN": 1990.0, "PBEsol": 1900.0, "LAK": 2170.0}, {"member": "TiSi2 (C54)", "note": "Its 13 boundaries' mean has a standard error of 3.4%, which all methods share. If its boundaries resisted three times as much, r²SCAN would give 6510.", "r²SCAN": 3130.0, "PBEsol": 3110.0, "LAK": 3060.0}, {"member": "W (bcc)", "note": "Its 14 boundaries' mean has a standard error of 2.2%, which all methods share. If its boundaries resisted three times as much, r²SCAN would give 4530. At 1 of its 14 boundaries, in one method or more, a crystal's potential in the slab strays from its bulk's by over 0.15 eV somewhere, so the slab may be too short.", "r²SCAN": 2060.0, "PBEsol": 1910.0, "LAK": 2470.0, "PBEsol+SOC": 2220.0}, {"member": "WSi2 (C11b)", "note": "Its 13 boundaries' mean has a standard error of 18%, which all methods share. If its boundaries resisted three times as much, r²SCAN would give 64600. At 3 of its 13 boundaries over a quarter of the channels find none across at the same wavevector of the cell, so boundaries with no short repeat may resist quite differently. At 13 of its 13 boundaries, in one method or more, a crystal has few channels. In r²SCAN, taking a boundary's second atomic form where that is within 0.05 J/m² would raise the boundaries' part by 13%.", "r²SCAN": 24000.0, "PBEsol": 21300.0, "LAK": 24900.0, "PBEsol+SOC": 20900.0}]}]}